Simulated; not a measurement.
{"formula": "Ba2YWO6", "space_group": "P4_2/m", "property": "magnetic ground state among collinear orders", "method": {"name": "r²SCAN+U (U = 3 eV on W)", "program": "dft", "known_error": "On oxides and halides with a U in our tests, it told rightly whether a magnet has a net moment or is an antiferromagnet in 158 of 184, missed measured ordered moments by 0.3 μB on average, and gave an order to 10 of 11 that really have none. Its competing phases and elements may have used any of our builds. Put on one zero, their energies agreed within 0.13 meV per atom in nine of ten, but about one magnetic run in fifty ended in another state."}, "notes": ["The moments are spins alone, and a site's is that within a sphere whose radius is about 0.4 of its atom's shortest bond. That holds only a third to three quarters of a 4d or 5d ion's spin.", "The values with spin–orbit coupling rest on a further run, with no atom moved and the spins started along c. All the others leave it out.", "The crystal's structure is within 0.1 Å of space group I4/m.", "The gap in r²SCAN+U may be too narrow, but a U on Mo or W can also open a gap in a crystal that is really a metal.", "The magnetic orders were compared without spin–orbit coupling, which is strong on W, and can change which is lowest.", "A U can give moments to a compound with one d electron that really has none, as it does the metal SrVO₃, and VO₂, whose ions really pair.", "With a U, an order of the d orbitals can distort a crystal far more than it really does."], "caution": "Some of these results are doubtful; see the notes after them.", "values": {"magnetic_order": "ferromagnetic", "kind_of_order_is_decided_in_this_method": false, "net_moment_μB_per_formula_unit": 1.0, "magnetisation_T": 0.078, "site_moments_μB": {"W": 0.43}, "with_spin_orbit": {"sizes_of_spin_moments_μB": {"W": 0.42}, "net_spin_moment_μB_per_formula_unit": 0.97}, "without_it_on_the_same_k_points": {"sizes_of_spin_moments_μB": {"W": 0.43}, "net_spin_moment_μB_per_formula_unit": 1.0}, "list_of_orders": [{"order": "parallel spins", "energy_meV_per_magnetic_atom": 0}, {"order": "spins opposed in half of the W–W pairs at 5.93 Å and half at 5.97 Å", "energy_meV_per_magnetic_atom": 0.9}, {"order": "spins opposed in half of the W–W pairs at 5.93 Å and 1/4 at 5.97 Å", "energy_meV_per_magnetic_atom": 1.0}, {"order": "spins opposed in none of the W–W pairs at 5.93 Å and half at 5.97 Å", "energy_meV_per_magnetic_atom": 1.7}, {"order": "spins opposed in all of the W–W pairs at 5.93 Å and half at 5.97 Å", "energy_meV_per_magnetic_atom": 4.4}]}, "structure": {"cell": {"a": 5.934, "c": 8.49}, "sites": [["Ba", "2e", 0, 0, 0.25], ["Ba", "2f", 0.5, 0.5, 0.25], ["Y", "2c", 0, 0.5, 0], ["W", "2d", 0, 0.5, 0.5], ["O", "4i", 0, 0.5, 0.2625], ["O", "4j", 0.2436, 0.2203, 0], ["O", "4j", 0.2885, 0.7533, 0]], "relaxed_in": "r²SCAN+U (U = 3 eV on W)", "starting_structure": "a calculated one from the Materials Project"}, "ground_state": {"method": "r²SCAN+U", "program": "dft", "energy_above_hull_meV_per_atom": 0}, "notes_on_the_results": {"notes": ["By their coarse meshes of k-points, the list's energies can be several meV off.", "The crystal's relaxation began in space group Pn-3 with 40 atoms in the primitive cell, and didn't keep that symmetry.", "The lowest calculated mixture of competing phases rests on the fitted energy of W, with which that metal's compounds are usually off by 0.1 eV for each of its atoms, and seldom by over 0.3. Alloys and other metal-rich compounds of W are left out in r²SCAN+U, and one of them might lower the mixture.", "The magnetic order is undecided, since the lowest states are too close to rank with confidence. One of them has opposed spins and no net moment, and the values are for another.", "This is the lowest state found from ten collinear starts. The list's distances and energies, per W, are from rougher runs with fewer k-points, on the structure relaxed from parallel spins. With the two compared states relaxed and with the full k-points, the best other state of short period (spins opposed in all of the pairs at 5.93 Å and half at 5.97 Å) lies 4.3 meV per W higher. An order that turns over less often, as with two layers up and two down, or unevenly, as with one spin in four, lies closer to parallel spins, at +0.9 meV per W with the full k-points, but isn't counted as the best other state. At least one more order whose period is longer than the shortest in its direction lies closer too, and isn't counted either. The gap depends on the order: in r²SCAN+U and on the same k-points, another state, with opposed spins and no net moment, has a gap that is 0.21 eV wider. The list leaves out further states, from +5.3 up.", "The electrons with a U may settle in several states, and this is the lowest that a search found in this cell. The orbitals with a U have less symmetry than the starting structure, and the atoms were free to follow."]}}